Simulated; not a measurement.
{"formula": "SrLa2Mn6Ge6", "space_group": "I4/mmm", "property": "magnetic moments under pressure", "method": {"name": "r²SCAN, from cells of slightly less and more volume with the shape and atoms relaxed, at 0 K", "program": "dft", "known_error": "In our tests of r²SCAN on three strongly magnetic metals, the net moment's fall with pressure was within 12% of the measured one in two of them, but three times too small in YFe₂, and in 29 crystals whose d ln m/d ln V was 1 or more, another meta-GGA found no magnetic order in half, and typically differed by a factor of two in the rest."}, "notes": ["r²SCAN can give V, Cr or Mn moments that are too large, or that the real metal lacks, and may then make it far too soft. In one test, on ten metals in which a third or more of the atoms were of those elements and had at least 1 μB, three bulk moduli were 24 to 43% below the measured ones, and the rest within 18%.", "The remaining notes are on the crystal's structure and ground state.", "r²SCAN can give a metal moments that are too large, or that the real one lacks, and can choose the wrong order.", "r²SCAN's large moments on Mn made several metals' volumes over 5% too large in our tests."], "values": {"log_moment_slope_with_log_volume": 0.5, "hydrostatic_bulk_modulus_GPa": 71.6}, "structure": {"cell": {"a": 4.264, "c": 32.855}, "sites": [["Sr", "2a", 0, 0, 0], ["La", "4e", 0, 0, 0.3329], ["Mn", "4d", 0, 0.5, 0.25], ["Mn", "8g", 0, 0.5, 0.0857], ["Ge", "4e", 0, 0, 0.1286], ["Ge", "4e", 0, 0, 0.2073], ["Ge", "4e", 0, 0, 0.4574]], "relaxed_in": "r²SCAN", "starting_structure": "a calculated one, made by putting other elements into a structure from the Materials Project or the Crystallography Open Database and relaxing it with the learned potential PET-OMat"}, "ground_state": {"method": "r²SCAN", "program": "dft", "energy_above_hull_meV_per_atom": 4, "magnetic_order": "antiferromagnetic"}, "notes_on_the_results": {"notes": ["With 2% less and more volume (steps of 0.02 in ln V), and the shape and atoms relaxed, in the same magnetic order, the pressure changes by +1.50 and −1.36 GPa, which is a bulk modulus of 71.6 GPa. Each 1% of volume changes a by 0.31% and c by 0.39%.", "The integral of the spin density's size, which is 1.72 μB per atom, changes by −1.03% when squeezed and by +0.98% when stretched, so d ln m/d ln V is 0.50."]}, "run_times": {"this_property": ["r²SCAN relaxation in a fixed cell, 5 runs (30 atoms, 144 k-points, spin-polarised): from 36 s to 1.9 min (both of those: 3 steps) on 16 vCPUs, summing to 5.2 min."]}}